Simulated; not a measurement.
{"formula": "RbBaPaSe4", "space_group": "I4mm", "property": "orbital make-up of the electronic states", "method": {"name": "r²SCAN+rVV10, with Löwdin's projections of the states", "program": "our DFT code", "known_error": "In our tests on 61 crystals, our DFT code and VASP agreed within 0.05 eV on a centre and 1 point on a share nine times in ten, but another choice of orbitals often changes a share by 10 to 60% of itself, and typically moves a centre by 0.1 eV, or by 0.3 for an early metal's d and 0.7 for a metal's p."}, "notes": ["Our DFT code projects the states on free atoms' orbitals, made orthogonal by Löwdin's method, and our own script averages over energy, so counts and shares are approximate.", "A shell's centre is the mean energy of the middle 80% of its filled states, over all its element's atoms, and its marks are the means around their 10% and 90% points. Its count includes its share of the bonds, so a formally empty shell has one too.", "Energies are from the valence-band top, and states are counted down to −12 eV, or −17 for Rb 4p, Ba 5p, Pa 6d and Se 4p. A shell may have gaps between its marks, so its centre is a mean and needn't be a level. Weight in a distant band can pull a mark far out, and the centre too.", "In reality the 5f states of Pa are much changed by spin–orbit coupling and by correlation, which are left out, so their figures are only a rough guide.", "The shares of the highest filled and the lowest empty state are means over any states that are degenerate with them. Those within 0.3 eV can differ, since a flatter band nearby can outweigh that state.", "The rest of the states lies in shells that aren't named, such as most elements' outer s, or in no orbital, as between the atoms. Most metals' empty p shells aren't projected on, so their neighbours' counts and shares take in part of that weight.", "The empty d shell of Ba is projected on for the shares, and not for the counts.", "The d shells of Ba and Pa are wide enough to take in part of the neighbours' states, so their weight in the filled states can be too high.", "These states are calculated without spin–orbit coupling, which would split Ba 5p, Rb 4p and Se 4p.", "The remaining notes are on the crystal's structure and ground state.", "Few compounds of Pa have been made, so a missing competing phase is likelier than usual.", "The gap in r²SCAN+rVV10 is typically 20 to 30% too narrow, by our tests.", "With spin–orbit coupling a gap in r²SCAN+rVV10 is usually too narrow, so it needn't be nearer the real one than the gap without."], "structure": {"cell": {"a": 5.454, "c": 16.551}, "sites": [["Rb", "2a", 0, 0, 0], ["Ba", "2a", 0, 0, 0.2815], ["Pa", "2a", 0, 0, 0.6382], ["Se", "2a", 0, 0, 0.4761], ["Se", "2a", 0, 0, 0.8025], ["Se", "4b", 0, 0.5, 0.1472]], "relaxed_in": "r²SCAN+rVV10", "starting_structure": "a calculated one from the Alexandria database"}, "values": {"filled_shells": {"Rb 4p": {"electrons_per_atom": 6.0, "centre_eV": -10.43, "lower_mark_eV": -10.6, "upper_mark_eV": -10.4}, "Ba 5p": {"electrons_per_atom": 6.0, "centre_eV": -13.22, "lower_mark_eV": -13.4, "upper_mark_eV": -12.6}, "Pa 6d": {"electrons_per_atom": 2.9, "centre_eV": null, "lower_mark_eV": null, "upper_mark_eV": -1.7}, "Pa 5f": {"electrons_per_atom": 1.7, "centre_eV": -1.33, "lower_mark_eV": -2.7, "upper_mark_eV": -0.7}, "Se 4p": {"electrons_per_atom": 4.7, "centre_eV": -1.76, "lower_mark_eV": -3.3, "upper_mark_eV": -0.6}}, "shares_within_0.3_eV_of_the_valence_band_top_percent": {"Se 4p": 92, "Pa 5f": 3, "Ba 5d": 3, "Pa 6d": 1, "the rest": 2}, "shares_within_0.3_eV_of_the_conduction_band_bottom_percent": {"Pa 5f": 90, "Pa 6d": 6, "Se 4p": 2, "Ba 5d": 2, "the rest": 2}, "shares_of_the_highest_filled_state_percent": {"Se 4p": 97, "Ba 5d": 1, "Pa 5f": 1, "the rest": 1}, "shares_of_the_lowest_empty_state_percent": {"Pa 5f": 94, "Ba 5d": 3, "Se 4p": 1, "the rest": 3}}, "ground_state": {"method": "r²SCAN+rVV10", "program": "our DFT code", "energy_above_hull_meV_per_atom": 45, "magnetic_order": "none"}, "notes_on_the_results": {"notes": ["Part of Pa 6d lies far down, among the s bands, which pull its lower mark down to −12.1 eV, and can pull its centre too, which comes out at −4.20 eV, so neither is given as a value.", "The highest energy at which Rb 4p holds most of the states is −10.33 eV, and the next band begins 6.05 eV above that. The highest energy at which Ba 5p holds most of the states is −13.13 eV, and the next band begins 0.35 eV above that."]}, "run_times": {"this_property": ["Our DFT code, r²SCAN+rVV10 single point with density of states, 2 runs (7 atoms, 5×5×5 k-mesh, 11×11×11 k-mesh for the density of states): 26 to 38 s each on 16 vCPUs (Intel Xeon).", "Of these, the runs added for the analysis of the shells (methods run: r²SCAN+rVV10) used 6.9 vCPU-minutes.", "Of these, the runs added for the analysis of the band edges (methods run: r²SCAN+rVV10) used 10 vCPU-minutes.", "A calculation may also rest on runs that weren't added for it."]}}